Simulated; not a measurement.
{"formula": "C12H18BaN8O10", "space_group": "C2", "property": "Pockels effect", "method": {"name": "r²SCAN perturbation theory for χ⁽²⁾, the Raman tensors and the Born charges, and r²SCAN+rVV10 finite displacements for the vibrations at Γ, in a clamped cell at 0 K and at low optical frequency", "program": "The DFT code, with our own scripts for combining those by Veithen, Gonze and Ghosez's formula", "known_error": "The error of these figures isn't known, since our tests against measurement counted no such run."}, "notes": ["The groups that contain hydrogen are held in one orientation here. In a real crystal such groups often turn or are disordered, which can average their share of the effect away.", "The remaining notes are on the crystal's structure and ground state.", "The gap in r²SCAN+rVV10 is typically 20 to 30% too narrow, by our tests."], "caution": "Some of these results are doubtful; see the notes after them.", "structure": {"cell": {"a": 24.65, "b": 4.641, "c": 8.18, "beta": 103.92}, "sites": [["Ba", "2a", 0, 0.0157, 0], ["C", "4c", 0.0459, 0.4013, 0.3202], ["C", "4c", 0.0859, 0.5329, 0.4742], ["C", "4c", 0.1433, 0.579, 0.4379], ["C", "4c", 0.1857, 0.6966, 0.5834], ["C", "4c", 0.2228, 0.9868, 0.7855], ["C", "4c", 0.2387, 0.5977, 0.6521], ["O", "4c", 0.0213, 0.1706, 0.3399], ["O", "4c", 0.0408, 0.5307, 0.1826], ["O", "4c", 0.0831, 0.7609, 0.8668], ["O", "4c", 0.1218, 0.0471, 0.0711], ["O", "4c", 0.1677, 0.6765, 1.0123], ["N", "4c", 0.0897, 0.346, 0.6246], ["N", "4c", 0.1251, 0.8257, 0.9845], ["N", "4c", 0.1764, 0.9416, 0.668], ["N", "4c", 0.2386, 0.2845, 0.2203], ["H", "4c", 0.052, 0.243, 0.6153], ["H", "4c", 0.0683, 0.7403, 0.4991], ["H", "4c", 0.0971, 0.4721, 0.7322], ["H", "4c", 0.1215, 0.1871, 0.6368], ["H", "4c", 0.137, 0.7236, 0.3293], ["H", "4c", 0.1584, 0.3741, 0.3996], ["H", "4c", 0.199, 0.273, 0.1467], ["H", "4c", 0.2302, 0.161, 0.875], ["H", "4c", 0.2385, 0.9171, 0.3795]], "relaxed_in": "r²SCAN+rVV10", "starting_structure": "a measured one from the Crystallography Open Database"}, "values": {"largest_r_pm_per_V": null, "largest_n3r_pm_per_V": null, "largest_n3r_over_the_permittivity_along_the_field_pm_per_V": null}, "ground_state": {"method": "r²SCAN+rVV10", "program": "dft", "energy_above_hull_meV_per_atom": 292, "magnetic_order": "none"}, "notes_on_the_results": {"notes": ["This run failed a check, so its figures are only in these notes, as calculated, and aren't given as values. The polar vibrations' springs are so weak, above all that of the one at 49 cm⁻¹, that an error of 0.06 eV/Å² in the force constants could change the result by more than a quarter. That vibration's kinetic energy is 76% O and 13% N.", "The electrons' response keeps r²SCAN's own gap, which is about 3.3 eV on its k-mesh, though a mesh can miss the band edges. The cell is clamped, as above its acoustic resonances, so the part that a piezoelectric strain adds is left out.", "r in pm/V, with its electrons' and its ions' parts in brackets, and x along a, y along b and z normal to both: r₃₂ = −1.52 (−0.18, −1.34), r₅₂ = +1.46 (−0.07, +1.54), r₁₂ = +1.35 (+0.30, +1.05), r₂₂ = +1.27 (−0.01, +1.28), r₆₁ = +1.12 (+0.30, +0.83), r₄₃ = −0.37 (−0.19, −0.19), and the other independent entries are smaller.", "The largest coefficient for any polarisation of the light and direction of the field is 2.14 pm/V, for light polarised at θ = 23° from z and φ = 180° from x, and a field along b. The clamped permittivity along that field is 5.54.", "Of that coefficient, taken as positive, the electrons give +0.06 pm/V and the ions +2.08. The ions' largest parts come from the vibrations at 49 cm⁻¹ (+1.31 pm/V, with its kinetic energy 76% on O and 13% on N) and 71 cm⁻¹ (+0.76 pm/V, with 57% on O, 16% on C and 15% on N). An assumed error of 0.06 eV/Å² in the force constants could change the largest r by about 1.22 pm/V.", "The electrons' refractive index n at low frequency is 1.560 for light polarised at θ = 44° from z and φ = 180° from x; 1.621 along b; 1.686 at θ = 46° from z and φ = 0° from x (x lies along a, and z is normal to a and b). A field E changes the refractive index n by −n³rE/2.", "The product n³r reaches 9.34 pm/V, for light polarised at θ = 68° from z and φ = 28° from x, and a field at θ = 86° from z and φ = −116° from x. There n is 1.662 and r is 2.04 pm/V, of which the electrons give +0.20 pm/V and the ions +1.83. The ions' largest parts come from the vibrations at 49 cm⁻¹ (+1.18 pm/V, with its kinetic energy 76% on O and 13% on N) and 145 cm⁻¹ (+0.41 pm/V, with 56% on O, 20% on C and 16% on Ba). An assumed error of 0.06 eV/Å² in the force constants could change the r in the largest n³r by about 0.84 pm/V.", "The ratio of n³r to the clamped permittivity along the field reaches 1.80 pm/V, for light polarised at θ = 70° from z and φ = 35° from x, and a field at θ = 80° from z and φ = −132° from x. There n is 1.656, the clamped permittivity is 5.04, and r is 1.99 pm/V, of which the electrons give +0.24 pm/V and the ions +1.75. The ions' largest part comes from the vibration at 49 cm⁻¹ (+0.89 pm/V, with its kinetic energy 76% on O and 13% on N). An assumed error of 0.06 eV/Å² in the force constants could change the r in the largest n³r over the permittivity by about 0.70 pm/V."]}, "run_times": {"this_property": ["r²SCAN DFPT Raman tensors and χ⁽²⁾ with their ground state (49 atoms, 10 k-points, 30-point k-mesh for the density and further k-points of its own for the field's response): 3.1 min on 16 vCPUs (Intel Xeon).", "r²SCAN+rVV10 finite-difference Γ-point phonons with their ground state (49 atoms, 25 k-points): 17 min on 16 vCPUs (Intel Xeon).", "r²SCAN DFPT permittivity and Born charges with their ground state (49 atoms, 25 k-points, further k-points of its own for the field's response): 35 s on 16 vCPUs (Intel Xeon).", "Together these used 5.6 vCPU-hours."]}}